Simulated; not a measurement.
{"formula": "AgMnV2O7", "space_group": "C2", "property": "effective masses", "method": {"name": "r²SCAN+U without spin–orbit coupling or phonons, as the bare bands' conductivity masses, averaged over each edge's carriers at 300 K", "program": "The DFT code and BoltzTraP2 26.3.1", "known_error": "We have no test on magnets or on bands as narrow as its electrons', whose masses depend strongly on the functional and the U, and whose real carriers often hop as small polarons."}, "notes": ["A carrier's mass is the harmonic mean over directions.", "The distance to the next band is the least at one k-point, among the states within 0.1 eV of the edge.", "A density-of-states mass is that of one band with both spins which would hold as many carriers.", "The moments are held in their order, which a real crystal may have lost at 300 K. Another order, even of nearly the same energy, can halve or double a heavy mass.", "These masses can depend strongly on the U, and with the same U two codes differed by a quarter in one of our tests. Real carriers in such a crystal may hop as small polarons, which are left out.", "Coordinates of k are in the reciprocal axes of the conventional cell.", "The remaining notes are on the crystal's structure and ground state.", "In our tests on oxides, the gap in r²SCAN with a U missed measured ones by 0.5 eV on average, and was about as often too wide as too narrow.", "r²SCAN+U can choose the wrong magnetic order, or give one to a crystal that really has none."], "caution": "Some of these results are doubtful; see the notes after them.", "structure": {"cell": {"a": 7.399, "b": 8.299, "c": 4.862, "beta": 106.3}, "sites": [["Ag", "2a", 0, 0, 0], ["Mn", "2a", 0, 0.3985, 0], ["V", "4c", 0.2032, 0.7388, 0.4173], ["O", "2b", 0, 0.8189, 0.5], ["O", "4c", 0.1216, 0.2264, 0.2638], ["O", "4c", 0.1472, 0.5561, 0.257], ["O", "4c", 0.2299, 0.3659, 0.802]], "relaxed_in": "r²SCAN+U (U = 1.7 eV on Mn and 1 eV on V)", "starting_structure": "a calculated one from the Open Quantum Materials Database"}, "values": {"electron_mass_mₑ": 3.1, "electron_masses_by_direction_mₑ": {"along b": 1.9, "at 18° from [101]": 2.7, "at 7° from [10−1]": 13}, "electron_density_of_states_mass_mₑ": 3.9, "effective_density_of_conduction_states_at_300_K_per_cm3": 1.9e+20, "conduction_bottom_at": "zone-boundary point k = (0, 0, 0.5)", "distance_to_the_next_conduction_band_of_its_spin_eV": 1.35, "distance_to_the_conduction_bottom_of_the_other_spin_eV": 1.12, "hole_mass_mₑ": 2.8, "hole_masses_by_direction_mₑ": {"at 15° from [101]": 2.2, "along b": 2.6, "at 9° from [10−1]": 4.3}, "hole_density_of_states_mass_mₑ": 2.6, "effective_density_of_valence_states_at_300_K_per_cm3": 1e+20, "valence_top_at": "near k = (0.46, 0, 0.11)", "distance_to_the_next_valence_band_of_its_spin_eV": 0.58, "distance_to_the_valence_top_of_the_other_spin_eV": 0.07}, "ground_state": {"method": "r²SCAN+U", "program": "dft", "energy_above_hull_meV_per_atom": 10, "magnetic_order": "ferromagnetic"}, "notes_on_the_results": {"notes": ["The conduction band comes within 0.02 eV of its bottom at a point near k = (0.46, 0, 0.11) too.", "The gap of these bands, 0.65 eV, is well under HSE06's, 1.84, but HSE06 can overstate the gaps of such compounds, so either may be the nearer."]}, "run_times": {"this_property": ["r²SCAN+U single point with band energies, 6 runs (11 atoms, 384 k-points, spin-polarised): from 21 s (bands at 2 k-points) to 44 s (bands at 289 k-points) on 16 vCPUs (AMD EPYC), summing to 3.4 min.", "BoltzTraP2, band interpolation and Boltzmann transport (11 atoms, 4 bands, 451 irreducible k-points): 7 s on 4 vCPUs (AMD EPYC).", "Together these used 54 vCPU-minutes."]}}